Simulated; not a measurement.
{"formula": "AlN", "space_group": "P6_3mc", "property": "the elastic constants, and the bulk, shear and Young's moduli", "method": {"name": "small strains, starting from the crystal as relaxed in revTPSS", "program": "VASP 6.6.1", "run_in": "revTPSS", "as_run": ["VASP strained the relaxed crystal, in revTPSS."], "in_general": "The cell is strained slightly along each independent direction, its atoms are relaxed, and the elastic constants are read from the stresses, in the ground state's own method and magnetic order. The moduli are Hill's means for a dense polycrystal at 0 K. They say how a perfect crystal gives at first, and nothing of when it yields or breaks. Our DFT code, VASP or ABINIT gives the forces and stresses, and our own scripts fit the constants to them. Outside our DFT code they also relax the atoms, and they correct VASP's stress for its cutoff."}, "notes": ["VASP strained the relaxed crystal, in revTPSS."], "structure": {"cell": {"a": 3.117, "c": 4.994}, "sites": [["Al", "2b", "1/3", "2/3", 0], ["N", "2b", "1/3", "2/3", 0.3817]], "relaxed_in": "revTPSS", "starting_structure": "a measured one from the Crystallography Open Database"}, "values": {"bulk_modulus_in_GPa": 201, "shear_modulus_in_GPa": 120, "Young's_modulus_in_GPa": 300}, "notes_on_the_results": {"notes": ["Elastic constants in GPa (atoms relaxed under strains of about 1%, x along a and y in the plane of a and b): C₁₁ = 381, C₁₂ = 136, C₁₃ = 105, C₃₃ = 358, C₄₄ = 111.", "A polycrystal, by Hill's mean: bulk modulus 201 GPa, shear modulus 120 GPa, Young's modulus 300 GPa, Poisson's ratio 0.25."]}, "run_times": {"this_calculation": ["The learned potential PET-OMat, finite-difference Hessian to precondition DFT's relaxation, 4 runs (4 atoms): 7 to 10 s each on 4 vCPUs (Intel Xeon), summing to 36 s.", "VASP, revTPSS relaxation in a fixed cell for the elastic constants, 4 runs (4 atoms, 486 k-points): from 48 s (2 steps) to 92 s (3 steps) on 4 vCPUs (AMD EPYC), summing to 4.8 min.", "Together these used 21 vCPU-minutes."]}}